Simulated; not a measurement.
{"series": "On GaF₃(01-12) with one added GaF₃ unit, MCl₄ hands one Cl to one Ga atom, and leaves with one of the surface's halogen atoms", "what_changes": "the central atom M", "about": "These values are gathered from the members' own records, and the series may have further members that aren't given here. A pair of members is compared in the methods that have both. The methods disagree on it if two put it in opposite orders, each by more than any stated margin, and it's otherwise too close to tell if one is within that margin. Signs are counted likewise. A percentage is null where the mean size is within the margin. Agreement between methods doesn't show that they're right.", "quantities": [{"quantity": "the largest rise on the whole way from the reactants to the products, any desorption included, in eV", "methods_and_checks": ["A model of a step in thermal atomic layer etching. Materials and reagents are varied systematically, so this pair needn't be a known or workable etch. A star marks what is bound to the surface. Each gas is the one written molecule, though some would condense or form dimers, as those of Al and Ga do strongly. Plane-wave PAW DFT on slabs in the DFT code, with no zero-point terms. A learned potential proposed the structures, r²SCAN+rVV10 converged them, and any other method is a single point on those. This sort missed our check against the temperatures at which chlorosilanes begin to exchange Cl for F on fluoride powders, which tests only an order. Over 14 cases, the path's highest point over the free reagent in r²SCAN+rVV10 put 16 of 22 like pairs (73%) in the measured order, where the mark was 75% and chance gives 50%. No other reagent or sort of surface was tested. Si(CH₃)₄, which doesn't react, lay above SiCl₄ on 5 of the 5 fluorides that have both values, where the mark was 5 of 6. No single step's measured barrier was found. RPBE has no dispersion term, so can put a state that dispersion binds, as it does a large adsorbed molecule, far too high. The methods' agreement is therefore also counted without it. A search with twice the effort and another seed led DFT to a highest saddle or a product over 0.1 eV lower in 8 of 28 repeated cases (by up to 1.19 eV), and to another sort of outcome in 3. On bare oxides alone, it found a lower one in 4 of 7. "], "members": [{"member": "Si", "note": "F* + SiCl₄ → Cl* + SiFCl₃. Si goes to a bridging F of the same Ga atom. A rearrangement probably hides the desorption's cost, so it may be far too low. Its own record lists a doubt. It counts from the gas bound at another site.", "r²SCAN+rVV10": 0.76, "HSE06-D3(BJ)": 0.73, "rev-vdW-DF2": 0.68, "RPBE": 1.31, "ωB97M-V": 0.71}, {"member": "Ti", "note": "F* + TiCl₄ → Cl* + TiFCl₃. Ti goes to a terminal F of the same Ga atom. The Ti–F bond is already made at the path's start, and its forming may have a barrier. The barrier counts from a state in which one of the gas's ligands is also bonded to another metal atom than the reacting one, and so includes its release from there. No path was converged up to one of its minima, so a higher saddle may lie there. In r²SCAN+rVV10 it is the leaving molecule's desorption (with any later settling of the surface), after the exchange, from the most strongly bound state that was found, into which no path was calculated. Along the path alone it's 1.49 eV. Its own record lists a doubt. ", "r²SCAN+rVV10": 1.74, "HSE06-D3(BJ)": 1.45, "rev-vdW-DF2": 1.24, "RPBE": 0.44, "ωB97M-V": 1.62}], "agreement": {"margin": 0.03, "all methods but RPBE": {"on_each_member's_sign": {"agree": 2, "disagree": 0}, "on_each_pair's_order": {"agree": 1, "disagree": 0}}, "all methods": {"on_each_member's_sign": {"agree": 2, "disagree": 0}, "on_each_pair's_order": {"agree": 0, "disagree": 1}}, "HSE06-D3(BJ) against r²SCAN+rVV10": {"on_each_member's_sign": {"agree": 2, "disagree": 0}, "on_each_pair's_order": {"agree": 1, "disagree": 0}, "mean_difference": -0.16, "mean_absolute_difference_as_percent_of_the_mean_size": 12.8, "mean_absolute_difference_in_changes_between_members_as_percent_of_their_mean_size": 26.5}, "rev-vdW-DF2 against r²SCAN+rVV10": {"on_each_member's_sign": {"agree": 2, "disagree": 0}, "on_each_pair's_order": {"agree": 1, "disagree": 0}, "mean_difference": -0.29, "mean_absolute_difference_as_percent_of_the_mean_size": 23.2, "mean_absolute_difference_in_changes_between_members_as_percent_of_their_mean_size": 42.9}, "ωB97M-V against r²SCAN+rVV10": {"on_each_member's_sign": {"agree": 2, "disagree": 0}, "on_each_pair's_order": {"agree": 1, "disagree": 0}, "mean_difference": -0.085, "mean_absolute_difference_as_percent_of_the_mean_size": 6.8, "mean_absolute_difference_in_changes_between_members_as_percent_of_their_mean_size": 7.1}, "RPBE against r²SCAN+rVV10": {"on_each_member's_sign": {"agree": 2, "disagree": 0}, "on_each_pair's_order": {"agree": 0, "disagree": 1}, "mean_difference": -0.375, "mean_absolute_difference_as_percent_of_the_mean_size": 74.0, "mean_absolute_difference_in_changes_between_members_as_percent_of_their_mean_size": 188.8}}}, {"quantity": "the saddle's energy from the gas, in eV", "methods_and_checks": ["A model of a step in thermal atomic layer etching. Materials and reagents are varied systematically, so this pair needn't be a known or workable etch. A star marks what is bound to the surface. Each gas is the one written molecule, though some would condense or form dimers, as those of Al and Ga do strongly. Plane-wave PAW DFT on slabs in the DFT code, with no zero-point terms. A learned potential proposed the structures, r²SCAN+rVV10 converged them, and any other method is a single point on those. This sort missed our check against the temperatures at which chlorosilanes begin to exchange Cl for F on fluoride powders, which tests only an order. Over 14 cases, the path's highest point over the free reagent in r²SCAN+rVV10 put 16 of 22 like pairs (73%) in the measured order, where the mark was 75% and chance gives 50%. No other reagent or sort of surface was tested. Si(CH₃)₄, which doesn't react, lay above SiCl₄ on 5 of the 5 fluorides that have both values, where the mark was 5 of 6. No single step's measured barrier was found. RPBE has no dispersion term, so can put a state that dispersion binds, as it does a large adsorbed molecule, far too high. The methods' agreement is therefore also counted without it. A search with twice the effort and another seed led DFT to a highest saddle or a product over 0.1 eV lower in 8 of 28 repeated cases (by up to 1.19 eV), and to another sort of outcome in 3. On bare oxides alone, it found a lower one in 4 of 7. "], "members": [{"member": "Si", "note": "F* + SiCl₄ → Cl* + SiFCl₃. Si goes to a bridging F of the same Ga atom. Its own record lists a doubt.", "r²SCAN+rVV10": 0.04, "HSE06-D3(BJ)": 0.11, "rev-vdW-DF2": 0.16, "RPBE": 1.31, "ωB97M-V": 0.05}, {"member": "Ti", "note": "F* + TiCl₄ → Cl* + TiFCl₃. Ti goes to a terminal F of the same Ga atom. The Ti–F bond is already made at the path's start, and its forming may have a barrier. The barrier counts from a state in which one of the gas's ligands is also bonded to another metal atom than the reacting one, and so includes its release from there. No path was converged up to one of its minima, so a higher saddle may lie there. Its own record lists a doubt. ", "r²SCAN+rVV10": -0.21, "HSE06-D3(BJ)": -0.17, "rev-vdW-DF2": -0.05, "RPBE": 0.44, "ωB97M-V": -0.19}], "agreement": {"margin": 0.03, "all methods but RPBE": {"on_each_member's_sign": {"agree": 2, "disagree": 0}, "on_each_pair's_order": {"agree": 1, "disagree": 0}}, "all methods": {"on_each_member's_sign": {"agree": 1, "disagree": 1}, "on_each_pair's_order": {"agree": 1, "disagree": 0}}, "HSE06-D3(BJ) against r²SCAN+rVV10": {"on_each_member's_sign": {"agree": 2, "disagree": 0}, "on_each_pair's_order": {"agree": 1, "disagree": 0}, "mean_difference": 0.055, "mean_absolute_difference_as_percent_of_the_mean_size": 44.0, "mean_absolute_difference_in_changes_between_members_as_percent_of_their_mean_size": 12.0}, "rev-vdW-DF2 against r²SCAN+rVV10": {"on_each_member's_sign": {"agree": 2, "disagree": 0}, "on_each_pair's_order": {"agree": 1, "disagree": 0}, "mean_difference": 0.14, "mean_absolute_difference_as_percent_of_the_mean_size": 112.0, "mean_absolute_difference_in_changes_between_members_as_percent_of_their_mean_size": 16.0}, "ωB97M-V against r²SCAN+rVV10": {"on_each_member's_sign": {"agree": 2, "disagree": 0}, "on_each_pair's_order": {"agree": 1, "disagree": 0}, "mean_difference": 0.015, "mean_absolute_difference_as_percent_of_the_mean_size": 12.0, "mean_absolute_difference_in_changes_between_members_as_percent_of_their_mean_size": 4.0}, "RPBE against r²SCAN+rVV10": {"on_each_member's_sign": {"agree": 1, "disagree": 1}, "on_each_pair's_order": {"agree": 1, "disagree": 0}, "mean_difference": 0.96, "mean_absolute_difference_as_percent_of_the_mean_size": 768.0, "mean_absolute_difference_in_changes_between_members_as_percent_of_their_mean_size": 248.0}}}, {"quantity": "the adsorption energy, in eV", "methods_and_checks": ["A model of a step in thermal atomic layer etching. Materials and reagents are varied systematically, so this pair needn't be a known or workable etch. A star marks what is bound to the surface. Each gas is the one written molecule, though some would condense or form dimers, as those of Al and Ga do strongly. Plane-wave PAW DFT on slabs in the DFT code, with no zero-point terms. A learned potential proposed the structures, r²SCAN+rVV10 converged them, and any other method is a single point on those. This sort missed our check against the temperatures at which chlorosilanes begin to exchange Cl for F on fluoride powders, which tests only an order. Over 14 cases, the path's highest point over the free reagent in r²SCAN+rVV10 put 16 of 22 like pairs (73%) in the measured order, where the mark was 75% and chance gives 50%. No other reagent or sort of surface was tested. Si(CH₃)₄, which doesn't react, lay above SiCl₄ on 5 of the 5 fluorides that have both values, where the mark was 5 of 6. No single step's measured barrier was found. RPBE has no dispersion term, so can put a state that dispersion binds, as it does a large adsorbed molecule, far too high. The methods' agreement is therefore also counted without it. A search with twice the effort and another seed led DFT to a highest saddle or a product over 0.1 eV lower in 8 of 28 repeated cases (by up to 1.19 eV), and to another sort of outcome in 3. On bare oxides alone, it found a lower one in 4 of 7. "], "members": [{"member": "Si", "note": "F* + SiCl₄ → Cl* + SiFCl₃. Its own record lists a doubt.", "r²SCAN+rVV10": -0.71, "HSE06-D3(BJ)": -0.62, "rev-vdW-DF2": -0.52, "RPBE": 0.47, "ωB97M-V": -0.67}, {"member": "Ti", "note": "F* + TiCl₄ → Cl* + TiFCl₃. The gas is bound as an adduct, by its Ti to the surface's F. Its own record lists a doubt.", "r²SCAN+rVV10": -1.7, "HSE06-D3(BJ)": -1.46, "rev-vdW-DF2": -1.24, "RPBE": 0.24, "ωB97M-V": -1.59}], "agreement": {"margin": 0.03, "all methods but RPBE": {"on_each_member's_sign": {"agree": 2, "disagree": 0}, "on_each_pair's_order": {"agree": 1, "disagree": 0}}, "all methods": {"on_each_member's_sign": {"agree": 0, "disagree": 2}, "on_each_pair's_order": {"agree": 1, "disagree": 0}}, "HSE06-D3(BJ) against r²SCAN+rVV10": {"on_each_member's_sign": {"agree": 2, "disagree": 0}, "on_each_pair's_order": {"agree": 1, "disagree": 0}, "mean_difference": 0.165, "mean_absolute_difference_as_percent_of_the_mean_size": 13.7, "mean_absolute_difference_in_changes_between_members_as_percent_of_their_mean_size": 15.2}, "rev-vdW-DF2 against r²SCAN+rVV10": {"on_each_member's_sign": {"agree": 2, "disagree": 0}, "on_each_pair's_order": {"agree": 1, "disagree": 0}, "mean_difference": 0.325, "mean_absolute_difference_as_percent_of_the_mean_size": 27.0, "mean_absolute_difference_in_changes_between_members_as_percent_of_their_mean_size": 27.3}, "ωB97M-V against r²SCAN+rVV10": {"on_each_member's_sign": {"agree": 2, "disagree": 0}, "on_each_pair's_order": {"agree": 1, "disagree": 0}, "mean_difference": 0.075, "mean_absolute_difference_as_percent_of_the_mean_size": 6.2, "mean_absolute_difference_in_changes_between_members_as_percent_of_their_mean_size": 7.1}, "RPBE against r²SCAN+rVV10": {"on_each_member's_sign": {"agree": 0, "disagree": 2}, "on_each_pair's_order": {"agree": 1, "disagree": 0}, "mean_difference": 1.56, "mean_absolute_difference_as_percent_of_the_mean_size": 129.5, "mean_absolute_difference_in_changes_between_members_as_percent_of_their_mean_size": 76.8}}}, {"quantity": "the reaction energy, in eV", "methods_and_checks": ["A model of a step in thermal atomic layer etching. Materials and reagents are varied systematically, so this pair needn't be a known or workable etch. A star marks what is bound to the surface. Each gas is the one written molecule, though some would condense or form dimers, as those of Al and Ga do strongly. Plane-wave PAW DFT on slabs in the DFT code, with no zero-point terms. A learned potential proposed the structures, r²SCAN+rVV10 converged them, and any other method is a single point on those. This sort missed our check against the temperatures at which chlorosilanes begin to exchange Cl for F on fluoride powders, which tests only an order. Over 14 cases, the path's highest point over the free reagent in r²SCAN+rVV10 put 16 of 22 like pairs (73%) in the measured order, where the mark was 75% and chance gives 50%. No other reagent or sort of surface was tested. Si(CH₃)₄, which doesn't react, lay above SiCl₄ on 5 of the 5 fluorides that have both values, where the mark was 5 of 6. No single step's measured barrier was found. RPBE has no dispersion term, so can put a state that dispersion binds, as it does a large adsorbed molecule, far too high. The methods' agreement is therefore also counted without it. A search with twice the effort and another seed led DFT to a highest saddle or a product over 0.1 eV lower in 8 of 28 repeated cases (by up to 1.19 eV), and to another sort of outcome in 3. On bare oxides alone, it found a lower one in 4 of 7. "], "members": [{"member": "Si", "note": "F* + SiCl₄ → Cl* + SiFCl₃. The surface after is in the lowest form that was found with the ligand on that atom, and not the path's own. Its own record lists a doubt.", "r²SCAN+rVV10": -0.85, "rev-vdW-DF2": -0.82, "RPBE": -0.79, "HSE06-D3(BJ)": -0.85, "ωB97M-V": -0.88}, {"member": "Ti", "note": "F* + TiCl₄ → Cl* + TiFCl₃. Its own record lists a doubt.", "r²SCAN+rVV10": -0.52, "HSE06-D3(BJ)": -0.56, "rev-vdW-DF2": -0.54, "RPBE": -0.57, "ωB97M-V": -0.6}], "agreement": {"margin": 0.03, "all methods but RPBE": {"on_each_member's_sign": {"agree": 2, "disagree": 0}, "on_each_pair's_order": {"agree": 1, "disagree": 0}}, "all methods": {"on_each_member's_sign": {"agree": 2, "disagree": 0}, "on_each_pair's_order": {"agree": 1, "disagree": 0}}, "rev-vdW-DF2 against r²SCAN+rVV10": {"on_each_member's_sign": {"agree": 2, "disagree": 0}, "on_each_pair's_order": {"agree": 1, "disagree": 0}, "mean_difference": 0.005, "mean_absolute_difference_as_percent_of_the_mean_size": 3.6, "mean_absolute_difference_in_changes_between_members_as_percent_of_their_mean_size": 15.2}, "HSE06-D3(BJ) against r²SCAN+rVV10": {"on_each_member's_sign": {"agree": 2, "disagree": 0}, "on_each_pair's_order": {"agree": 1, "disagree": 0}, "mean_difference": -0.02, "mean_absolute_difference_as_percent_of_the_mean_size": 2.9, "mean_absolute_difference_in_changes_between_members_as_percent_of_their_mean_size": 12.1}, "ωB97M-V against r²SCAN+rVV10": {"on_each_member's_sign": {"agree": 2, "disagree": 0}, "on_each_pair's_order": {"agree": 1, "disagree": 0}, "mean_difference": -0.055, "mean_absolute_difference_as_percent_of_the_mean_size": 8.0, "mean_absolute_difference_in_changes_between_members_as_percent_of_their_mean_size": 15.2}, "RPBE against r²SCAN+rVV10": {"on_each_member's_sign": {"agree": 2, "disagree": 0}, "on_each_pair's_order": {"agree": 1, "disagree": 0}, "mean_difference": 0.005, "mean_absolute_difference_as_percent_of_the_mean_size": 8.0, "mean_absolute_difference_in_changes_between_members_as_percent_of_their_mean_size": 33.3}}}]}